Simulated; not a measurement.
{"formula": "LaMn3Si2", "space_group": "C2/m", "property": "magnetic ground state among collinear orders", "method": {"name": "r²SCAN", "program": "dft", "known_error": "On metals of V to Ni other than oxides and halides in our tests, it told rightly whether a magnet has a net moment or is an antiferromagnet in 82 of 96, made strong magnets' net moments 14% too large on average, and gave moments to 13 of 22 that have no magnetic order. Its competing phases and elements may have used any of our builds. Put on one zero, their energies agreed within 0.13 meV per atom in nine of ten, but about one magnetic run in fifty ended in another state."}, "notes": ["The moments are spins alone, and a site's is that within a sphere whose radius is about 0.4 of its atom's shortest bond.", "A label such as Mn1 counts that element's sites, in the structure's order.", "Plain r²SCAN's moments in the antiferromagnetic metals that we tested were about right where the measured ones are large, but 1 to 2 μB too high where those are about 2 μB or less. Plain r²SCAN also gives moments, small or large, to many metals that have no magnetic order.", "r²SCAN's large moments on Mn made several metals' volumes over 5% too large in our tests."], "caution": "Some of these results are doubtful; see the notes after them.", "values": {"magnetic_order": "antiferromagnetic", "kind_of_order_is_decided_in_this_method": true, "net_moment_μB_per_formula_unit": 0.0, "site_moments_μB": {"Mn1": [3.5, -3.5], "Mn2": [3.48, -3.48], "Mn3": [3.49, -3.49], "Si1": [0.04, -0.04]}, "list_of_orders": [{"order": "the ground state's order (spins opposed in all of the Mn2–Mn3 pairs at 2.64 Å, all of the Mn3–Mn3 pairs at 2.69 Å, all of the Mn2–Mn2 pairs at 2.75 Å and all of the Mn1–Mn1 pairs at 5.41 Å)", "energy_meV_per_magnetic_atom": -112}, {"order": "spins opposed in none of the Mn2–Mn3 pairs at 2.64 Å, all of the Mn3–Mn3 pairs at 2.69 Å, all of the Mn2–Mn2 pairs at 2.75 Å and all of the Mn1–Mn1 pairs at 5.41 Å", "energy_meV_per_magnetic_atom": -109}, {"order": "spins opposed in none of the Mn2–Mn3 pairs at 2.64 Å, all of the Mn3–Mn3 pairs at 2.69 Å, all of the Mn2–Mn2 pairs at 2.75 Å and none of the Mn1–Mn1 pairs at 5.41 Å", "energy_meV_per_magnetic_atom": -105}, {"order": "parallel spins", "energy_meV_per_magnetic_atom": 0}]}, "structure": {"cell": {"a": 15.463, "b": 4.052, "c": 7.628, "beta": 115}, "sites": [["La", "4i", 0.152, 0, 0.0656], ["Mn", "4i", 0.0369, 0, 0.372], ["Mn", "4i", 0.3176, 0, 0.548], ["Mn", "4i", 0.4127, 0, 0.3383], ["Si", "4i", 0.1906, 0, 0.6747], ["Si", "4i", 0.4792, 0, 0.8274]], "relaxed_in": "r²SCAN", "starting_structure": "a calculated one from the Alexandria database"}, "ground_state": {"method": "r²SCAN", "program": "dft", "energy_above_hull_meV_per_atom": 38}, "notes_on_the_results": {"notes": ["By their coarse meshes of k-points, the list's energies can be several meV off.", "Spins are opposed in all of the Mn2–Mn3 pairs at 2.59 Å and in all of the Mn1–Mn1 pairs at 2.65 Å. The spins form alternating (1 1 −2) layers, 1.4 Å apart.", "This is the lowest state found from 43 collinear starts. The list's distances and energies, per Mn, are from rougher runs with fewer k-points, on the structure relaxed from parallel spins. With the two compared states relaxed and with the full k-points, this state lies 130 meV per Mn below parallel spins. The list leaves out further states, from −104 up."]}}